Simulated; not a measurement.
{"formula": "Sc6Mn2In", "space_group": "Immm", "property": "electric field gradients and quadrupole couplings", "method": {"name": "r²SCAN", "program": "dft", "known_error": "In our tests on 74 crystals, none a known magnet or with a U, 83 quadrupole couplings lay typically 10% from the measured ones, but small ones can be far off, and in four salts with nearly degenerate d orbitals Fe's Mössbauer splittings were mostly 1.6 to 3 times too large."}, "notes": ["The gradients are for atoms at rest. Vzz is the tensor's principal value of largest size. A coupling is the size of eQVzz/h, for the isotope's tabulated quadrupole moment Q (Stone, IAEA, INDC(NDS)-0833, 2021). A site's number counts its element's sites in the structure's order.", "Spin–orbit coupling is left out, which can move the gradients at and beside In. In our tests it moved some heavy elements' by next to nothing, and Bi's in Bi₂Se₃ by over half.", "The remaining notes are on the crystal's structure and ground state.", "A non-collinear magnetic order, of which none was calculated, may be lower.", "r²SCAN can give a metal moments that are too large, or that the real one lacks, and can choose the wrong order."], "caution": "Some of these results are doubtful; see the notes after them.", "structure": {"cell": {"a": 9.255, "b": 8.934, "c": 9.533}, "sites": [["Sc", "8l", 0, 0.2865, 0.2424], ["Sc", "8m", 0.2151, 0, 0.1849], ["Sc", "8n", 0.2815, 0.3123, 0], ["Mn", "4g", 0, 0.1353, 0], ["Mn", "4i", 0, 0, 0.3721], ["In", "2b", 0, 0.5, 0.5], ["In", "2d", 0.5, 0, 0.5]], "relaxed_in": "r²SCAN", "starting_structure": "a calculated one from the Alexandria database"}, "values": {"sites": {"Sc1": {"Vzz_1e21_V_per_m2": -1.74, "asymmetry": 0.97, "isotope": "45Sc", "quadrupole_coupling_size_MHz": 9.25, "highest_NQR_line_MHz": 1.78}, "Sc2": {"Vzz_1e21_V_per_m2": -0.68, "asymmetry": 0.11, "isotope": "45Sc", "quadrupole_coupling_size_MHz": 3.62, "highest_NQR_line_MHz": 0.774}, "Sc3": {"Vzz_1e21_V_per_m2": -4.08, "asymmetry": 0.27, "isotope": "45Sc", "quadrupole_coupling_size_MHz": 21.7, "highest_NQR_line_MHz": 4.61}, "Mn1": {"Vzz_1e21_V_per_m2": -6.67, "asymmetry": 0.46, "isotope": "55Mn", "quadrupole_coupling_size_MHz": 53.3, "highest_NQR_line_MHz": 15.4}, "Mn2": {"Vzz_1e21_V_per_m2": -3.09, "asymmetry": 0.59, "isotope": "55Mn", "quadrupole_coupling_size_MHz": 24.6, "highest_NQR_line_MHz": 6.97}, "In1": {"Vzz_1e21_V_per_m2": -5.8, "asymmetry": 0.62, "Vzz_axis": "at 32° to its shortest bond (to Sc)", "isotope": "115In", "quadrupole_coupling_size_MHz": 108, "highest_NQR_line_MHz": 17.5}, "In2": {"Vzz_1e21_V_per_m2": 3.19, "asymmetry": 0.85, "Vzz_axis": "at 46° to its shortest bond (to Sc)", "isotope": "115In", "quadrupole_coupling_size_MHz": 59.6, "highest_NQR_line_MHz": 9.33}}}, "ground_state": {"method": "r²SCAN", "program": "dft", "energy_above_hull_meV_per_atom": 62, "magnetic_order": "antiferromagnetic"}, "notes_on_the_results": {"notes": ["By Löwdin's projections, In1's p orbital along the axis of Vzz holds 1.12 electrons, and the two across it 1.06 each on average; In2's p orbital along the axis of Vzz holds 1.03 electrons, and the two across it 1.05 each on average. These counts move charge from anions to cations, so they compare only between sites with like neighbours, and to about 0.03 electron. In our tests an imbalance of under 0.2 electron followed the gradient poorly.", "At Sc1, Sc2, Sc3, Mn1 and Mn2, a coarser mesh of k-points may change the gradient by up to a quarter, or by 0.04 × 10²¹ V/m² where it is small.", "The gradients are those of the magnetic state, whose order, uneven filling of the orbitals or slight distortion can give a site a gradient or an asymmetry that the structure's symmetry forbids. Where it makes a site's atoms differ, the largest is given. Vzz runs from −1.74 to −1.60 at Sc1. An NQR line leaves out the hyperfine field of that order, which would split it.", "Where the asymmetry is near 1, Vzz's sign and axis say little.", "The remaining notes are on the crystal's structure and ground state.", "In its magnetic order, a distortion shifts atoms by up to 0.03 Å, which is averaged out in the structure that is given."]}, "run_times": {"this_property": ["r²SCAN single point with electric field gradients, 2 runs (36 atoms, spin-polarised): 3.3 min (75 k-points) and 6.0 min (128 k-points) on 16 vCPUs.", "r²SCAN single point (36 atoms, 108 k-points, spin-polarised): 5.6 min on 16 vCPUs (Intel Xeon).", "Together these used 4.0 vCPU-hours."]}}